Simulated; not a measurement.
{"series": "Loss of NiPr2 from MCl(NiPr2) as a radical, in the gas", "what_changes": "the central atom, M", "about": "These values are gathered from the members' own records, and the series may have further members that aren't given here. A pair of members is compared in the methods that have both. The methods disagree on it if two put it in opposite orders, each by more than any stated margin, and it's otherwise too close to tell if one is within that margin. Signs are counted likewise. A percentage is null where the mean size is within the margin. Agreement between methods doesn't show that they're right.", "quantities": [{"quantity": "the reaction's enthalpy at 298 K, in kJ/mol", "methods_and_checks": ["Single points, in Gaussian bases, on PBE0-D3(BJ) structures, with shared vibrational and spin–orbit terms. CCSD(T) is in a triple-zeta basis, with MP2's correction to quadruple zeta. A member may never have been made. The check that follows covers only the members that are marked as within it. On 36 measured main-group bond enthalpies (nearly all to H, halogens or alkyls, and none of them to Ga or In), ωB97M-V is off by a mean of 10 kJ/mol (3.1%), and passes the marks that were set beforehand."], "members": [{"member": "MgCl(NiPr2)", "ωB97M-V": 303.6, "PBE0-D3(BJ)": 281.0, "r²SCAN-D4": 273.5, "ωB97M(2)": 292.1, "CCSD(T)": 306.1}, {"member": "ZnCl(NiPr2)", "note": "ωB97M-V's reaction energy is 29 kJ/mol below CCSD(T)'s 329 (both electronic), so the main value is unsure.", "ωB97M-V": 292.9, "PBE0-D3(BJ)": 278.2, "r²SCAN-D4": 274.5, "ωB97M(2)": 304.5, "CCSD(T)": 321.9}, {"member": "SeCl(NiPr2)", "ωB97M-V": 223.9, "PBE0-D3(BJ)": 224.3, "r²SCAN-D4": 214.1, "ωB97M(2)": 237.9, "CCSD(T)": 232.0}, {"member": "TeCl(NiPr2)", "note": "TeCl has a degenerate ground state, whose spin–orbit lowering (about 22 kJ/mol to first order) is treated only roughly, and may be missed in part or wholly. Every method shares that error.", "ωB97M-V": 189.7, "PBE0-D3(BJ)": 189.7, "r²SCAN-D4": 176.5, "ωB97M(2)": 204.8, "CCSD(T)": 200.7}], "agreement": {"margin": 4.0, "all methods": {"on_each_member's_sign": {"agree": 4, "disagree": 0}, "on_each_pair's_order": {"agree": 5, "disagree": 1}}, "PBE0-D3(BJ) against ωB97M-V": {"on_each_member's_sign": {"agree": 4, "disagree": 0}, "on_each_pair's_order": {"agree": 5, "disagree": 0, "too_close_to_tell": 1}, "mean_difference": -9.23, "mean_absolute_difference_as_percent_of_the_mean_size": 3.7, "mean_absolute_difference_in_changes_between_members_as_percent_of_their_mean_size": 20.4}, "r²SCAN-D4 against ωB97M-V": {"on_each_member's_sign": {"agree": 4, "disagree": 0}, "on_each_pair's_order": {"agree": 5, "disagree": 0, "too_close_to_tell": 1}, "mean_difference": -17.9, "mean_absolute_difference_as_percent_of_the_mean_size": 7.1, "mean_absolute_difference_in_changes_between_members_as_percent_of_their_mean_size": 16.1}, "ωB97M(2) against ωB97M-V": {"on_each_member's_sign": {"agree": 4, "disagree": 0}, "on_each_pair's_order": {"agree": 5, "disagree": 1}, "mean_difference": 7.3, "mean_absolute_difference_as_percent_of_the_mean_size": 5.2, "mean_absolute_difference_in_changes_between_members_as_percent_of_their_mean_size": 20.0}, "CCSD(T) against ωB97M-V": {"on_each_member's_sign": {"agree": 4, "disagree": 0}, "on_each_pair's_order": {"agree": 5, "disagree": 1}, "mean_difference": 12.6, "mean_absolute_difference_as_percent_of_the_mean_size": 5.0, "mean_absolute_difference_in_changes_between_members_as_percent_of_their_mean_size": 20.1}}}, {"quantity": "the length of the bond that breaks, in Å", "methods_and_checks": ["Relaxed in PBE0-D3(BJ), in the DFT code. On 33 measured gas-phase bond lengths, PBE0-D3(BJ) is off by a mean of 0.009 Å (0.5%), and passes the marks that were set beforehand."], "members": [{"member": "MgCl(NiPr2)", "PBE0-D3(BJ)": 1.897}, {"member": "ZnCl(NiPr2)", "PBE0-D3(BJ)": 1.802}, {"member": "SeCl(NiPr2)", "PBE0-D3(BJ)": 1.762}, {"member": "TeCl(NiPr2)", "PBE0-D3(BJ)": 1.955}]}]}